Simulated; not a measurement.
{"formula": "ZnGeO3", "space_group": "R3c", "property": "refractive index and optical absorption", "method": {"name": "r²SCAN by independent particles, moved to HSE06's gap, without excitons, local fields, phonons or spin–orbit coupling", "program": "dft", "known_error": "In our tests on 54 crystals with direct gaps over 1.2 eV, it missed the refractive index measured below the gap by 3% on average, while Abbe numbers were about a quarter too high, and absorption near the edge was often only half the measured."}, "notes": ["The onsets share the error of HSE06's gap. In our tests on 31 oxides and halides of Zn, Cd, Ga, In, Ge, Sn or Sb, HSE06's gap was nearly always narrower than the measured one, by 0.55 eV on average.", "The remaining notes are on the crystal's structure and ground state.", "The gap of an oxide of Zn, Cd, In or tetravalent Sn in r²SCAN is often half the real one."], "values": {"refractive_index_at_long_wavelengths": 1.97, "electronic_permittivity": 3.88, "refractive_index_at_589_nm": 2.0, "refractive_index_at_589_nm_by_polarisation": {"across c": 2.01, "along c": 1.99}, "birefringence_at_long_wavelengths": 0.025, "birefringence_at_589_nm": 0.024, "abbe_number": 41, "onset_of_direct_absorption_at_1_per_μm_eV": 4.32, "onset_above_band_gap_eV": 0.64, "onset_of_direct_absorption_at_10_per_μm_eV": 5.03, "direct_absorption_at_589_nm_per_μm": 0, "efficiency_of_an_ideal_solar_cell_0.5_μm_thick_by_direct_absorption_percent": 0.1}, "structure": {"cell": {"a": 5.016, "c": 13.052}, "sites": [["Zn", "6a", 0, 0, 0], ["Ge", "6a", 0, 0, 0.2238], ["O", "18b", 0.0542, 0.345, 0.2967]], "relaxed_in": "r²SCAN", "starting_structure": "a calculated one from the Open Quantum Materials Database"}, "ground_state": {"method": "r²SCAN", "program": "dft", "energy_above_hull_meV_per_atom": 81, "magnetic_order": "none"}, "notes_on_the_results": {"notes": ["Every transition is moved up by 1.23 eV, which makes the least direct gap 3.68 eV, as in HSE06. That is also its band gap.", "The transition across r²SCAN's least direct gap, at Γ, is weak: its Kane energy 2|p|²/m is 0.17 eV, as a mean over polarisations (0.26 across c and 0.00 along c). That is summed over the 2 transitions within about 0.03 eV of the lowest. The first transition at that point whose mean Kane energy is 1 eV or more lies 0.63 eV higher.", "Direct absorption that is under 1 per μm, but can still matter in a thick piece, begins at the least direct gap of 3.68 eV.", "Some polarisation reaches 1 per μm at 4.31 eV, and at 4.42 eV all of them do, a spread of 0.10 eV. By axis, it is first reached at 4.42 eV across c and 4.31 eV along c.", "Up to 11 eV, the mean ε₂, smoothed, has a peak of 3.5 at 9.7 eV.", "The remaining notes are on the crystal's structure and ground state.", "Another structure of this formula, one from the Materials Project in space group R-3, lies 65 meV per atom below the crystal."]}, "run_times": {"this_property": ["HSE06 single point (10 atoms, 98 k-points): 12 s on 16 vCPUs (AMD EPYC).", "r²SCAN single point with independent-particle optics, 2 runs (10 atoms, 6×6×6 k-mesh): 11 s (1 k-point for the optics, 14 empty bands) and 7.9 min (25 empty bands) on 4 vCPUs (Intel Xeon).", "Together these used 35 vCPU-minutes."]}}